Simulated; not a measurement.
{"formula": "NiPt4Cu3", "space_group": "I4/mmm", "property": "orbital make-up of the electronic states", "method": {"name": "r²SCAN, with Löwdin's projections of the states", "program": "our DFT code", "known_error": "In our tests on 61 crystals, our DFT code and VASP agreed within 0.05 eV on a centre and 1 point on a share nine times in ten, but another choice of orbitals often changes a share by 10 to 60% of itself, and typically moves a centre by 0.1 eV, or by 0.3 for an early metal's d and 0.7 for a metal's p."}, "notes": ["Our DFT code projects the states on free atoms' orbitals, made orthogonal by Löwdin's method, and our own script averages over energy, so counts and shares are approximate.", "A shell's centre is the mean energy of the middle 80% of its filled states, over all its element's atoms, and its marks are the means around their 10% and 90% points. Its count includes its share of the bonds, so a formally empty shell has one too.", "Energies are from the Fermi level, and states are counted down to −12 eV. A shell may have gaps between its marks, so its centre is a mean and needn't be a level. Weight in a distant band can pull a mark far out, and the centre too.", "Densities of states are of both spins, and are converged to about 5%, except beside narrow peaks and in dips. Those at the Fermi level are averaged over about 0.1 eV, so beside a steep edge they take in its tail.", "The rest of the states lies in shells that aren't named, such as most elements' outer s, or in no orbital, as between the atoms. Most metals' empty p shells aren't projected on, so their neighbours' counts and shares take in part of that weight.", "These states are calculated without spin–orbit coupling, which would split Pt 5d.", "The remaining notes are on the crystal's structure and ground state.", "r²SCAN can give a metal moments that are too large, or that the real one lacks, and can choose the wrong order."], "structure": {"cell": {"a": 3.879, "c": 14.231}, "sites": [["Ni", "2a", 0, 0, 0], ["Pt", "8g", 0, 0.5, 0.1236], ["Cu", "2b", 0, 0, 0.5], ["Cu", "4e", 0, 0, 0.2498]], "relaxed_in": "r²SCAN", "starting_structure": "a calculated one from the Alexandria database"}, "values": {"filled_shells": {"Ni 3d": {"electrons_per_atom": 8.7, "centre_eV": -2.18, "lower_mark_eV": -4.5, "upper_mark_eV": -0.6}, "Pt 5d": {"electrons_per_atom": 9.1, "centre_eV": -3.21, "lower_mark_eV": -5.6, "upper_mark_eV": -0.7}, "Cu 3d": {"electrons_per_atom": 9.7, "centre_eV": -2.42, "lower_mark_eV": -4.4, "upper_mark_eV": -0.9}}, "states_at_the_fermi_level_per_eV_per_atom": 0.67, "mean_states_per_eV_per_atom_in_ranges_from_the_fermi_level": {"−1.5 to 0 eV": 1.59, "−0.3 to 0 eV": 0.81, "0 to 0.3 eV": 0.59, "0 to 1.5 eV": 0.39}, "shares_at_the_fermi_level_percent": {"Pt 5d": 43, "Ni 3d": 20, "Cu 3d": 18, "the rest": 18}, "states_at_the_fermi_level_per_eV_per_atom_of_its_element": {"Ni 3d": 1.08, "Pt 5d": 0.58, "Cu 3d": 0.32}}, "ground_state": {"method": "r²SCAN", "program": "our DFT code", "energy_above_hull_meV_per_atom": 20, "magnetic_order": "antiferromagnetic"}, "notes_on_the_results": {"notes": ["Within 1.5 eV of the Fermi level the density of states, per eV and atom and averaged over about 0.1 eV, is highest (2.25) at the lower end of that range. Within 1.5 eV of the Fermi level it is lowest (0.18) at the upper end of that range."]}, "run_times": {"this_property": ["Our DFT code, r²SCAN single point with density of states (32 atoms, 243 k-points, 867-point k-mesh for the density of states, spin-polarised): 3.5 min on 16 vCPUs (AMD EPYC)."]}}